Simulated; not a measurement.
{"formula": "Y2S3", "space_group": "P2_1/m", "property": "spin–orbit splittings at the band edges", "method": {"name": "r²SCAN with spin–orbit coupling", "program": "dft", "known_error": "In our tests on 11 semiconductors with no atom heavier than tellurium, r²SCAN's split-off energies were typically 5% under the measured ones (in Carrier and Wei, arXiv:cond-mat/0403409), while its gaps are usually too narrow, and its spin splittings have had only one test against measurement (Sakano et al., arXiv:1205.3005)."}, "notes": ["The bands, and so the gap, were made self-consistent with spin–orbit coupling, with no atom moved.", "The crystal has an inversion, which with time reversal keeps every level twofold, so no band's spins are split.", "The remaining notes are on the crystal's structure and ground state.", "A real form can lie above another if it is made at high pressure or temperature. DFT can also misrank two forms, as r²SCAN puts rutile above anatase, and hcp Co above bcc.", "The gap in r²SCAN is typically 20 to 30% too narrow, by our tests."], "caution": "The crystal's structure or ground state is in some doubt; see the notes after the results.", "structure": {"cell": {"a": 10.201, "b": 4.033, "c": 17.646, "beta": 98.63}, "sites": [["Y", "2e", 0.013, 0.25, 0.101], ["Y", "2e", 0.3112, 0.25, 0.4798], ["Y", "2e", 0.3126, 0.25, 0.7796], ["Y", "2e", 0.3757, 0.25, 0.0699], ["Y", "2e", 0.6702, 0.25, 0.7185], ["Y", "2e", 0.9513, 0.25, 0.3852], ["S", "2e", 0.1323, 0.25, 0.9687], ["S", "2e", 0.1816, 0.25, 0.3184], ["S", "2e", 0.2306, 0.25, 0.6273], ["S", "2e", 0.4484, 0.25, 0.9248], ["S", "2e", 0.4928, 0.25, 0.2319], ["S", "2e", 0.5491, 0.25, 0.5757], ["S", "2e", 0.7897, 0.25, 0.8687], ["S", "2e", 0.8619, 0.25, 0.2177], ["S", "2e", 0.8844, 0.25, 0.5327]], "relaxed_in": "r²SCAN", "starting_structure": "a measured one from the Crystallography Open Database"}, "values": {"r²SCAN_gap_without_the_coupling_eV": 1.87, "r²SCAN_gap_with_the_coupling_eV": 1.87, "valence_top_at": "Γ", "conduction_bottom_at": "Γ", "valence_spin_splitting_meV": 0, "valence_spin_splitting_coefficient_α_eV_Å": 0, "conduction_spin_splitting_meV": 0, "conduction_spin_splitting_coefficient_α_eV_Å": 0}, "measured": ["Measured: band gap 2.58 eV (monoclinic)."], "ground_state": {"method": "r²SCAN", "program": "dft", "energy_above_hull_meV_per_atom": 9, "magnetic_order": "none"}, "notes_on_the_results": {"notes": ["Without the coupling, neither edge is a threefold level that lies clear of the other bands, so no split-off energy is given.", "The remaining notes are on the crystal's structure and ground state.", "The crystal lies 9 meV per atom above another structure of this formula, one built by analogy with a form of Tm₂S₃, in space group Ia-3."]}, "run_times": {"this_property": ["r²SCAN+SOC single point with band energies (30 atoms, 16 k-points, with a search for the band edges over many further k-points): 25 s on 16 vCPUs (AMD EPYC)."]}}